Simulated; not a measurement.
{"formula": "Ag2Cu2TiS4", "space_group": "I-42m", "property": "lattice thermal conductivity", "of": {"temperature_K": 600}, "method": {"name": "the phonons' Boltzmann equation with three-phonon, four-phonon and isotope scattering, and wave-like tunnelling between branches, on forces from r²SCAN", "program": "The DFT code, phono3py 4.13 and FourPhonon 1.3, with our own scripts for the force constants", "known_error": "In our tests near 300 K, some in PBEsol, crystals that were too anharmonic for this method or had imaginary modes came out at 0.3 to 4 times the measured value."}, "notes": ["The crystal is taken as perfectly ordered, and any mixing of its elements on one kind of site, as in a solid solution, would usually lower the conductivity, and greatly if their masses differ widely.", "Wavevectors q are in the reciprocal axes of the conventional cell.", "The remaining notes are on the crystal's structure and ground state.", "r²SCAN puts Cu's and Ag's filled d levels too high, so such a compound's gap is typically 0.6 to 1.1 eV too narrow, and can close."], "caution": "Some of these results are doubtful; see the notes after them.", "structure": {"cell": {"a": 5.528, "c": 11.691}, "sites": [["Ag", "4e", 0, 0, 0.2545], ["Cu", "4c", 0, 0.5, 0], ["Ti", "2a", 0, 0, 0], ["S", "8i", 0.2453, 0.2453, 0.107]], "relaxed_in": "r²SCAN", "starting_structure": "a calculated one, made by putting other elements into a structure from the Materials Project or the Crystallography Open Database and relaxing it with the learned potential PET-OMat"}, "values": {"conductivity_W_per_m_K": null}, "ground_state": {"method": "r²SCAN", "program": "dft", "energy_above_hull_meV_per_atom": 0, "magnetic_order": "none"}, "notes_on_the_results": {"notes": ["The conductivity isn't settled, since at 600 K the calculated widths of its phonons are on average 14.6% of their frequencies, and we trust this perturbation theory only up to 8%. The fitted force constants give no imaginary phonon.", "The solution itself came to 0.45 W/(m K), as a mean over directions. That and the figures below may be far off, and count as no values. In our tests, crystals that were too anharmonic mostly came out at 0.4 to 0.9 times their measured conductivities, but CuI at 4 times. The force constants were fitted to the forces in 132 randomly displaced supercells, with Born charges found by perturbation theory with r²SCAN.", "By direction, the solution came to 0.53 W/(m K) in the plane of a and b, and 0.30 along c.", "The heat capacity is 2.04 MJ/(m³ K). In displacements as large as classical thermal motion's, the cubic forces are 30% of the harmonic ones. The strongest bonds set that figure, which says little of a loosely held atom. Over all the modes, most of which carry little heat, the phonons' widths are on average 14.6% of their frequencies. Four-phonon collisions make 30% of the scattering of those that carry the heat.", "Half of the heat is carried by phonons below 25 cm⁻¹, and nine tenths below 92, in a spectrum that reaches 446 and whose widest gap runs from 280 to 384. Half is carried by free paths of over 11 nm, in modes that hold 0.19% of the heat capacity. Half is carried by phonons that are faster than 1.8 km/s, and half by those that live longer than 3.8 ps. These medians follow whichever modes still carry the heat, so more scattering can raise them.", "By frequency, in steps of 20 cm⁻¹ from zero, the shares of the heat are 34, 41, 8, 6, 3, 1, 2 and 2%, with 5% above 160. By branch, counted from the lowest at each wavevector, the first 6 carry 22, 35, 19, 2, 8 and 1%, and the other 21 together 12%.", "These are the 8 modes with the largest shares of the heat on this mesh of 1,210 wavevectors, each with its number of equivalent wavevectors, its frequency, speed and lifetime, and their joint share: branch 3 at q = (1/11, 0, 0), ×4, 24 cm⁻¹, 4.1 km/s, 8.9 ps, 8.6%; branch 2 at q = (1/11, 0, 0), ×4, 14 cm⁻¹, 2.5 km/s, 18 ps, 6.3%; branch 1 at q = (1/11, 0, 0), ×4, 10 cm⁻¹, 1.7 km/s, 35 ps, 5.7%; branch 2 at q = (1/11, 0, 1/5), ×8, 18 cm⁻¹, 2.4 km/s, 9.7 ps, 5.5%; branch 2 at q = (1/11, 1/11, 0), ×4, 19 cm⁻¹, 2.2 km/s, 21 ps, 5.1%; branch 3 at q = (1/11, 0, 1/5), ×8, 32 cm⁻¹, 3.4 km/s, 3.6 ps, 4.2%; branch 2 at q = (1/11, 1/11, 1/5), ×8, 21 cm⁻¹, 2.0 km/s, 9.7 ps, 3.4%; branch 1 at q = (1/11, 1/11, 0), ×4, 14 cm⁻¹, 1.8 km/s, 15 ps, 2.4%. The modes nearest Γ also stand for the longer waves that the mesh misses, so their shares, and those of the lowest frequencies, depend on the mesh. The four-phonon rates are sampled at random, so the lifetime and share of a mode that is scattered mostly that way can be far off.", "It would be 25% higher without four-phonon scattering, the same with one isotope of each element, and the same by relaxation times, which treat every collision as resisting the flow. Tunnelling between modes gives 46% of it, or 0.21 W/(m K), which is left out of the shares of the heat above. Our own correction for the longest sound waves, which phono3py's mesh samples poorly, gives 10% of the conductivity. In grains of 100 nm, whose walls scatter every phonon, it is 0.41 W/(m K), or 91% as much. That includes 0.21 W/(m K) of tunnelling, which was calculated again with the walls' scattering added to the modes' widths. Of the heat in those grains, tunnelling aside, half is carried below 29 cm⁻¹ and nine tenths below 122, and the lowest three branches carry 72%. With tunnelling, the conductivity within such a grain is 0.48 W/(m K) along a, 0.48 along b and 0.28 along c. Tunnelling isn't calculated again for the mean values without four-phonon scattering and with one isotope of each element, but is held at 0.21 W/(m K).", "By the fitted force constants, the lowest optical mode at Γ is 47 cm⁻¹, moving the atoms mostly perpendicular to c, with 78% of its kinetic energy on Ag and 14% on Cu; and the lowest mode of the waves that double the cell, at q = (1/2, 0, 1/2), is 25 cm⁻¹, moving the atoms mostly perpendicular to c, with 74% of its kinetic energy on Ag, 15% on S and 11% on Cu. Under 40 cm⁻¹ the fit can be off by tens of cm⁻¹, and can hide a weak instability. A mode can be low because its atoms are heavy, so these shares needn't show which atom is held most loosely.", "At 600 K its phonons are strongly damped. Heat then also shifts their frequencies, which is left out, and can change the value by a third or more.", "A separate calculation of its harmonic spectrum, by frozen waves, found no imaginary mode at its own wavevectors."]}, "run_times": {"this_property": ["Drawing of randomly displaced supercells: 2 s on 4 vCPUs (AMD EPYC).", "r²SCAN single point, 98 runs: from 9 s (36 atoms, 12 k-points) to 27 s (45 atoms, 24 k-points) on 16 vCPUs (AMD EPYC), summing to 22 min.", "r²SCAN single point, 38 runs: from 19 s (27 atoms, 12 k-points) to 41 s (27 atoms, 18 k-points) on 4 vCPUs (AMD EPYC), summing to 19 min.", "r²SCAN DFPT permittivity and Born charges with their ground state (9 atoms, 75 k-points, further k-points of its own for the field's response): 34 s on 4 vCPUs (AMD EPYC).", "phono3py and FourPhonon, phonon Boltzmann transport with three-phonon scattering and randomly sampled four-phonon processes, after a fit of force constants to given forces (9 atoms, 1,210 three-phonon q-points): 3.4 min on 16 vCPUs (AMD EPYC).", "Together these used 8.2 vCPU-hours."]}}